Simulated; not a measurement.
{"formula": "CaNi2Ga", "space_group": "R-3m", "property": "Bader charges", "method": {"name": "r²SCAN, with Bader's analysis of the density", "program": "our DFT code", "known_error": "In our tests on over 100 crystals, our DFT code's and VASP's mean charges of an element differed by 0.01 e in the median, and by about 0.3 e at most, in perchlorates, where our DFT code's match a calculation with all the electrons."}, "notes": ["A Bader charge is not an oxidation state: in a salt it's usually smaller, and in an alloy it also counts how the atoms share the space.", "Our own script averages the atoms' charges, and gives any maximum of the density on a bond between two like atoms of a non-metal or metalloid to those atoms.", "Electrons between the atoms, as in an electride, count as an atom's unless the density has a maximum there."], "caution": "The crystal's structure or ground state is in some doubt; see the notes after the results.", "structure": {"cell": {"a": 4.1, "c": 14.702}, "sites": [["Ca", "3a", 0, 0, 0], ["Ni", "6c", 0, 0, 0.1875], ["Ga", "3b", 0, 0, 0.5]], "relaxed_in": "r²SCAN", "starting_structure": "a calculated one from the Alexandria database"}, "values": {"mean_charges_e": {"Ca": 1.38, "Ni": -0.62, "Ga": -0.14}, "mean_basin_volumes_Å3": {"Ca": 15.0, "Ni": 18.4, "Ga": 19.5}}, "ground_state": {"method": "r²SCAN", "program": "our DFT code", "energy_above_hull_meV_per_atom": 8, "magnetic_order": "none"}, "notes_on_the_results": {"notes": ["The remaining notes are on the crystal's structure and ground state.", "Another structure of this formula, one built by analogy with a form of CaNi₂Cu, in space group R-3m too but with its atoms arranged differently, lies 8 meV per atom below the crystal."]}, "run_times": {"this_property": ["Our DFT code, r²SCAN single point with Bader charges (4 atoms, 3,584 k-points): 24 s on 4 vCPUs (AMD EPYC)."]}}